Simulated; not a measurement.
{"formula": "Tl2BaThI8", "space_group": "P2/m", "property": "Bader charges", "method": {"name": "r²SCAN+rVV10, with Bader's analysis of the density", "program": "our DFT code", "known_error": "In our tests on over 100 crystals, our DFT code's and VASP's mean charges of an element differed by 0.01 e in the median, and by about 0.3 e at most, in perchlorates, where our DFT code's match a calculation with all the electrons."}, "notes": ["Sites are numbered by element in the order of the structure's list, and are given only where an element's atoms differ by 0.05 e or more.", "A Bader charge is not an oxidation state: in a salt it's usually smaller, and in an alloy it also counts how the atoms share the space.", "Our own script averages the atoms' charges, and gives any maximum of the density on a bond between two like atoms of a non-metal or metalloid to those atoms.", "The values leave out spin–orbit coupling.", "The remaining notes are on the crystal's structure and ground state.", "Without spin–orbit coupling, the gap in r²SCAN+rVV10 of a halide of Tl or Pb is typically about 10% too narrow.", "With spin–orbit coupling a gap in r²SCAN+rVV10 is usually too narrow, so it needn't be nearer the real one than the gap without."], "structure": {"cell": {"a": 7.604, "b": 9.837, "c": 7.871, "beta": 91.39}, "sites": [["Tl", "2i", 0, 0.2492, 0], ["Ba", "1g", 0.5, 0, 0.5], ["Th", "1h", 0.5, 0.5, 0.5], ["I", "2m", 0.255, 0, 0.1401], ["I", "2n", 0.294, 0.5, 0.1657], ["I", "4o", 0.2512, 0.2767, 0.6329]], "relaxed_in": "r²SCAN+rVV10", "starting_structure": "a calculated one from the Alexandria database"}, "values": {"mean_charges_e": {"Tl": 0.61, "Ba": 1.52, "Th": 2.25, "I": -0.62}, "charges_of_unlike_sites_e": {"I1": -0.66, "I2": -0.58, "I3": -0.63}, "mean_basin_volumes_Å3": {"Tl": 34.1, "Ba": 30.3, "Th": 23.1, "I": 55.7}}, "ground_state": {"method": "r²SCAN+rVV10", "program": "our DFT code", "energy_above_hull_meV_per_atom": 94, "magnetic_order": "none"}, "notes_on_the_results": {"notes": ["The basins leave out 4% of the cell, where the density is under 0.001 electrons per bohr³."]}, "run_times": {"this_property": ["Our DFT code, r²SCAN+rVV10 single point with Bader charges (12 atoms, 72 k-points): 22 s on 16 vCPUs (Intel Xeon)."]}}